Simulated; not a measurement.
{"series": "The ions of MoOₙ(OEt), in the gas", "what_changes": "the number of O ligands, n", "about": "These values are gathered from the members' own records, and the series may have further members that aren't given here. A pair of members is compared in the methods that have both. The methods disagree on it if two put it in opposite orders, each by more than any stated margin, and it's otherwise too close to tell if one is within that margin. Signs are counted likewise. A percentage is null where the mean size is within the margin. Agreement between methods doesn't show that they're right.", "quantities": [{"quantity": "the vertical ionisation energy, in eV", "methods_and_checks": ["Single points in PySCF, in a triple-zeta basis with diffuse functions (quadruple zeta for CCSD(T)), on ωB97X-D3(BJ) structures, with a shared spin–orbit shift and, unless the value is vertical, zero-point energy. A member may never have been made. The check that follows covers only the members that are marked as within it. On 24 measured vertical ionisation energies of transition metals' compounds (d⁰ and d¹⁰ halides and oxides, metallocenes and two carbonyls), ωB97M-V is off by a mean of 0.22 eV (2.3%), which passes the limit of 5% that was set beforehand, as do its trends."], "members": [{"member": "Mo(OEt)", "note": "In r²SCAN-D4, Mo(OEt)⁺ at the neutral's structure slid away from the electronic state that it started in.", "ωB97M-V": 7.17, "PBE0-D3(BJ)": 7.28, "r²SCAN-D4": 7.26, "B2GP-PLYP-D3(BJ)": 7.2, "CCSD(T)": 7.32}, {"member": "MoO(OEt)", "ωB97M-V": 7.66, "PBE0-D3(BJ)": 7.74, "r²SCAN-D4": 7.77, "B2GP-PLYP-D3(BJ)": 7.55, "CCSD(T)": 7.71}, {"member": "MoO2(OEt)", "ωB97M-V": 8.93, "PBE0-D3(BJ)": 8.85, "r²SCAN-D4": 8.66, "B2GP-PLYP-D3(BJ)": 8.45, "CCSD(T)": 8.7}], "agreement": {"margin": 0.05, "all methods": {"on_each_member's_sign": {"agree": 3, "disagree": 0}, "on_each_pair's_order": {"agree": 3, "disagree": 0}}, "PBE0-D3(BJ) against ωB97M-V": {"on_each_member's_sign": {"agree": 3, "disagree": 0}, "on_each_pair's_order": {"agree": 3, "disagree": 0}, "mean_difference": 0.0367, "mean_absolute_difference_as_percent_of_the_mean_size": 1.1, "mean_absolute_difference_in_changes_between_members_as_percent_of_their_mean_size": 10.8}, "r²SCAN-D4 against ωB97M-V": {"on_each_member's_sign": {"agree": 3, "disagree": 0}, "on_each_pair's_order": {"agree": 3, "disagree": 0}, "mean_difference": -0.0233, "mean_absolute_difference_as_percent_of_the_mean_size": 2.0, "mean_absolute_difference_in_changes_between_members_as_percent_of_their_mean_size": 21.6}, "B2GP-PLYP-D3(BJ) against ωB97M-V": {"on_each_member's_sign": {"agree": 3, "disagree": 0}, "on_each_pair's_order": {"agree": 3, "disagree": 0}, "mean_difference": -0.187, "mean_absolute_difference_as_percent_of_the_mean_size": 2.6, "mean_absolute_difference_in_changes_between_members_as_percent_of_their_mean_size": 29.0}, "CCSD(T) against ωB97M-V": {"on_each_member's_sign": {"agree": 3, "disagree": 0}, "on_each_pair's_order": {"agree": 3, "disagree": 0}, "mean_difference": -0.01, "mean_absolute_difference_as_percent_of_the_mean_size": 1.8, "mean_absolute_difference_in_changes_between_members_as_percent_of_their_mean_size": 21.6}}}, {"quantity": "the adiabatic ionisation energy, in eV", "methods_and_checks": ["Single points in PySCF, in a triple-zeta basis with diffuse functions (quadruple zeta for CCSD(T)), on ωB97X-D3(BJ) structures, with a shared spin–orbit shift and, unless the value is vertical, zero-point energy. A member may never have been made. Each ion has the lowest form that any start reached. Other isomers weren't searched for, and may lie lower. The check that follows covers only the members that are marked as within it. On 23 measured adiabatic ionisation energies of transition metals' compounds (small oxides, carbonyls, Cp compounds and three monofluorides), ωB97M-V is off by a mean of 0.22 eV (2.9%), which passes the limit of 5% that was set beforehand, as do its trends."], "members": [{"member": "Mo(OEt)", "ωB97M-V": 7.01, "PBE0-D3(BJ)": 7.05, "r²SCAN-D4": 7.05, "B2GP-PLYP-D3(BJ)": 6.92, "CCSD(T)": 6.99}, {"member": "MoO(OEt)", "ωB97M-V": 7.52, "PBE0-D3(BJ)": 7.6, "r²SCAN-D4": 7.64, "B2GP-PLYP-D3(BJ)": 7.46, "CCSD(T)": 7.62}, {"member": "MoO2(OEt)", "ωB97M-V": 8.6, "PBE0-D3(BJ)": 8.49, "r²SCAN-D4": 8.35, "B2GP-PLYP-D3(BJ)": 8.19, "CCSD(T)": 8.43}], "agreement": {"margin": 0.05, "all methods": {"on_each_member's_sign": {"agree": 3, "disagree": 0}, "on_each_pair's_order": {"agree": 3, "disagree": 0}}, "PBE0-D3(BJ) against ωB97M-V": {"on_each_member's_sign": {"agree": 3, "disagree": 0}, "on_each_pair's_order": {"agree": 3, "disagree": 0}, "mean_difference": 0.00333, "mean_absolute_difference_as_percent_of_the_mean_size": 1.0, "mean_absolute_difference_in_changes_between_members_as_percent_of_their_mean_size": 11.9}, "r²SCAN-D4 against ωB97M-V": {"on_each_member's_sign": {"agree": 3, "disagree": 0}, "on_each_pair's_order": {"agree": 3, "disagree": 0}, "mean_difference": -0.03, "mean_absolute_difference_as_percent_of_the_mean_size": 1.8, "mean_absolute_difference_in_changes_between_members_as_percent_of_their_mean_size": 23.3}, "B2GP-PLYP-D3(BJ) against ωB97M-V": {"on_each_member's_sign": {"agree": 3, "disagree": 0}, "on_each_pair's_order": {"agree": 3, "disagree": 0}, "mean_difference": -0.187, "mean_absolute_difference_as_percent_of_the_mean_size": 2.4, "mean_absolute_difference_in_changes_between_members_as_percent_of_their_mean_size": 22.0}, "CCSD(T) against ωB97M-V": {"on_each_member's_sign": {"agree": 3, "disagree": 0}, "on_each_pair's_order": {"agree": 3, "disagree": 0}, "mean_difference": -0.03, "mean_absolute_difference_as_percent_of_the_mean_size": 1.3, "mean_absolute_difference_in_changes_between_members_as_percent_of_their_mean_size": 17.0}}}, {"quantity": "the adiabatic electron affinity, in eV", "methods_and_checks": ["Single points in PySCF, in a triple-zeta basis with diffuse functions (quadruple zeta for CCSD(T)), on ωB97X-D3(BJ) structures, with a shared spin–orbit shift and, unless the value is vertical, zero-point energy. A member may never have been made. Each ion has the lowest form that any start reached. Other isomers weren't searched for, and may lie lower. The check that follows covers only the members that are marked as within it. On 36 measured adiabatic electron affinities of transition metals' compounds (mostly oxides and carbonyls, with only two halides), ωB97M-V is off by a mean of 0.20 eV (9.8%), which passes the limit of 12% that was set beforehand, as do its trends."], "members": [{"member": "Mo(OEt)", "ωB97M-V": 0.76, "PBE0-D3(BJ)": 0.51, "r²SCAN-D4": 0.48, "B2GP-PLYP-D3(BJ)": 0.63, "CCSD(T)": 0.81}, {"member": "MoO(OEt)", "ωB97M-V": 1.04, "PBE0-D3(BJ)": 0.79, "r²SCAN-D4": 0.74, "B2GP-PLYP-D3(BJ)": 0.92, "CCSD(T)": 1.02}, {"member": "MoO2(OEt)", "ωB97M-V": 1.91, "PBE0-D3(BJ)": 1.68, "r²SCAN-D4": 1.58, "B2GP-PLYP-D3(BJ)": 1.71, "CCSD(T)": 1.87}], "agreement": {"margin": 0.05, "all methods": {"on_each_member's_sign": {"agree": 3, "disagree": 0}, "on_each_pair's_order": {"agree": 3, "disagree": 0}}, "PBE0-D3(BJ) against ωB97M-V": {"on_each_member's_sign": {"agree": 3, "disagree": 0}, "on_each_pair's_order": {"agree": 3, "disagree": 0}, "mean_difference": -0.243, "mean_absolute_difference_as_percent_of_the_mean_size": 19.7, "mean_absolute_difference_in_changes_between_members_as_percent_of_their_mean_size": 1.7}, "r²SCAN-D4 against ωB97M-V": {"on_each_member's_sign": {"agree": 3, "disagree": 0}, "on_each_pair's_order": {"agree": 3, "disagree": 0}, "mean_difference": -0.303, "mean_absolute_difference_as_percent_of_the_mean_size": 24.5, "mean_absolute_difference_in_changes_between_members_as_percent_of_their_mean_size": 4.3}, "B2GP-PLYP-D3(BJ) against ωB97M-V": {"on_each_member's_sign": {"agree": 3, "disagree": 0}, "on_each_pair's_order": {"agree": 3, "disagree": 0}, "mean_difference": -0.15, "mean_absolute_difference_as_percent_of_the_mean_size": 12.1, "mean_absolute_difference_in_changes_between_members_as_percent_of_their_mean_size": 7.0}, "CCSD(T) against ωB97M-V": {"on_each_member's_sign": {"agree": 3, "disagree": 0}, "on_each_pair's_order": {"agree": 3, "disagree": 0}, "mean_difference": -0.00333, "mean_absolute_difference_as_percent_of_the_mean_size": 3.0, "mean_absolute_difference_in_changes_between_members_as_percent_of_their_mean_size": 7.8}}}, {"quantity": "the peak of the total cross section for ionisation by electrons, in Å²", "methods_and_checks": ["The binary-encounter-Bethe (BEB) model, on PySCF's Hartree–Fock orbitals with its threshold moved to DFT's ionisation energy, or on G₀W₀'s levels from ωB97X-D3(BJ). Both have core potentials beyond Ne. On 1 measured peak cross section of a transition metal's compound, BEB on Hartree–Fock's levels is off by 0.30 Å² (2.0%), but that is too few to judge."], "members": [{"member": "Mo(OEt)", "BEB on Hartree–Fock's levels": 12.6, "BEB on G₀W₀'s levels": 14.9}, {"member": "MoO(OEt)", "BEB on Hartree–Fock's levels": 12.4, "BEB on G₀W₀'s levels": 14.5}, {"member": "MoO2(OEt)", "BEB on Hartree–Fock's levels": 12.7, "BEB on G₀W₀'s levels": 15.1}], "agreement": {"BEB on G₀W₀'s levels against BEB on Hartree–Fock's levels": {"on_each_member's_sign": {"agree": 3, "disagree": 0}, "on_each_pair's_order": {"agree": 3, "disagree": 0}, "mean_difference": 2.27, "mean_absolute_difference_as_percent_of_the_mean_size": 18.0, "mean_absolute_difference_in_changes_between_members_as_percent_of_their_mean_size": 100.0}}}, {"quantity": "the mean static electronic polarisability, in Å³", "methods_and_checks": ["ωB97M-V without its VV10 term, in PySCF, with all electrons in x2c-TZVPPall and diffuse functions. The polarisability is the electronic part alone, from the dipole in small static fields. The check that follows covers only the members that are marked as within it. On 16 measured polarisabilities (of hydrides, halides, three metallocenes and OsO4), ωB97M-V is off by a mean of 0.31 Å³ (3.6%), which passes the limit of 6% that was set beforehand, as do its trends."], "members": [{"member": "Mo(OEt)", "ωB97M-V": 14.1}, {"member": "MoO(OEt)", "ωB97M-V": 12.0}, {"member": "MoO2(OEt)", "ωB97M-V": 11.1}]}]}